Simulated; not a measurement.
{"formula": "MnFeIrGa", "space_group": "F-43m", "property": "magnetic moments under pressure", "method": {"name": "r²SCAN, from cells of slightly less and more volume with the shape and atoms relaxed, at 0 K", "program": "dft", "known_error": "In our tests of r²SCAN on three strongly magnetic metals, the net moment's fall with pressure was within 12% of the measured one in two of them, but three times too small in YFe₂, and in 29 crystals whose d ln m/d ln V was 1 or more, another meta-GGA found no magnetic order in half, and typically differed by a factor of two in the rest."}, "notes": ["The values leave out spin–orbit coupling.", "The remaining notes are on the crystal's structure and ground state.", "r²SCAN puts the magnetic metals Cr, Fe and Co too low in energy beside many of their compounds, so one that has been made can seem unstable, most of all where that element is among its competing phases.", "r²SCAN can give a metal moments that are too large, or that the real one lacks, and can choose the wrong order."], "caution": "The crystal's structure or ground state is in some doubt; see the notes after the results.", "values": {"log_moment_slope_with_log_volume": 1.04, "hydrostatic_bulk_modulus_GPa": 165}, "structure": {"cell": {"a": 5.966}, "sites": [["Mn", "4a", 0, 0, 0], ["Fe", "4c", 0.25, 0.25, 0.25], ["Ir", "4d", 0.75, 0.75, 0.75], ["Ga", "4b", 0.5, 0.5, 0.5]], "relaxed_in": "r²SCAN", "starting_structure": "a calculated one from the Open Quantum Materials Database"}, "ground_state": {"method": "r²SCAN", "program": "dft", "energy_above_hull_meV_per_atom": 69, "magnetic_order": "antiferromagnetic"}, "notes_on_the_results": {"notes": ["With 2% less and more volume (steps of 0.02 in ln V), and the shape and atoms relaxed, in the same magnetic order, the pressure changes by +3.42 and −3.17 GPa, which is a bulk modulus of 165 GPa.", "The integral of the spin density's size, which is 1.61 μB per atom, changes by −2.20% when squeezed and by +1.98% when stretched, so d ln m/d ln V is 1.04.", "The remaining notes are on the crystal's structure and ground state.", "In its magnetic order, a distortion strains the crystal by up to 1.3% and shifts atoms by up to 0.04 Å, which is averaged out in the structure that is given."]}, "run_times": {"this_property": ["r²SCAN relaxation in a fixed cell, 5 runs (8 atoms, 864 k-points, spin-polarised): from 19 s (1 step) to 32 s (4 steps) on 16 vCPUs (Intel Xeon), summing to 2.2 min."]}}